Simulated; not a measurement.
{"formula": "SrAg2F8", "space_group": "I422", "property": "second-order optical susceptibility", "method": {"name": "the symmetry of the structure as r²SCAN relaxed it, within 0.03 Å", "program": "dft", "known_error": "It is exact for that structure, but the relaxation can lose a weak distortion, and can't find one that the starting structure's symmetry forbids."}, "notes": ["It is zero at low frequency, since the point group allows only d₁₄ = −d₂₅, which Kleinman's symmetry forbids there. At higher frequencies d₁₄ needn't be zero.", "The remaining notes are on the crystal's structure and ground state.", "In our tests on oxides and fluorides of Cu or Ag that is beyond divalent, the gap in r²SCAN was typically 45 to 65% narrower than HSE06's, which may itself be too wide."], "values": {"powder_d_pm_per_V": 0.0, "largest_d_with_pump_and_harmonic_polarised_alike_pm_per_V": 0.0}, "structure": {"cell": {"a": 5.58, "c": 11.258}, "sites": [["Ag", "4d", 0, 0.5, 0.25], ["Sr", "2a", 0, 0, 0], ["F", "16k", 0.1705, 0.3194, 0.8684]], "relaxed_in": "r²SCAN", "starting_structure": "a calculated one, made by putting other elements into a structure from the Materials Project or the Crystallography Open Database and relaxing it with the learned potential PET-OMat"}, "ground_state": {"method": "r²SCAN", "program": "dft", "energy_above_hull_meV_per_atom": 0, "magnetic_order": "none"}}